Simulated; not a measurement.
{"step": "Rh(CH2CHCHCH2)(Cp)* → Rh(CH2CHCHCH2)* + (Cp)*", "covered_by": "O*, 14 in the cell, or 7.9 a nm²", "abbreviations": {"Cp": "cyclopentadienyl, C5H5"}, "face": "Rh(211)", "about": "Part of a network of reactions for the thermal atomic layer deposition of Rh on itself. The slab was cut from the crystal at rev-vdW-DF2's lattice (a = 3.811 Å), and is 8.4 Å thick, with its lowest 50% of atoms held. It has (111) terraces three atoms wide, between (100) steps. In rev-vdW-DF2's tests of this slab with Cl, CO and an adatom, a finer k-mesh than the energies' moved an energy of adsorption by up to 0.02 eV (1.3%), a wider cell (where the site was the same) by 0.006 eV (0.4%), and more held layers by 0.03 eV (1.7%), where the percentages are of those energies' mean size. The clean slab has no moment in rev-vdW-DF2, but r²SCAN+rVV10 has a magnetic state that is 2 meV an atom lower, which isn't used.", "method": "Plane-wave PAW DFT in our DFT code. rev-vdW-DF2 made the structures and vibrations, from starts that learned potentials proposed, and r²SCAN+rVV10, optB88-vdW and RPBE are single points on those structures. optB88-vdW is close kin to rev-vdW-DF2, so their agreement shows little. RPBE has no dispersion, so it binds large fragments too weakly, to the slab and to each other. A star marks what is adsorbed. Energies are electronic, with no zero-point energy unless they say so. PET-MAD ran with D3 dispersion. The slab is Rh120, with its lowest 60 atoms held, in a cell of 1.78 nm² by 25 Å, with a dipole correction. Its k-mesh is 2×2 shifted for structures and 2×2 shifted for energies, which are extrapolated from a Gaussian smearing of 0.2 eV. Each energy had a search for lower electronic states. rev-vdW-DF2's also tested for a magnet, and the other methods have spin only where it found one. In a bond or a structure the slab's atoms are marked (s) and the layer's (l), and z is from the slab's highest atom under the layer alone. Atoms count as bonded within 1.22 times the sum of their covalent radii plus 0.1 Å, and hollows of different stacking aren't told apart. Wavenumbers are with the slab held still, so by the reduced mass the stretch of a bond to one of its atoms is too low, by up to about half where that atom is much the lighter. The layer is held still too, so the stretch of a heavy atom's bond to one of its light atoms can be several times too low. The layer's copies are spectators, and whatever the equation names is added to them. Every structure has that same count, which stay whole on the slab but are arranged anew, and its energy is taken against the layer alone, as its own search arranged it, which needn't be the lowest way. What is added can squeeze the spectators into the rest of a small cell, which can cost more than on a wide face at this coverage. Only a metal atom that is added, bare or in a complex, may bond to spectators, and not if one of its ligands is their like. Any other bond to one counts as another species, and so as another step. Whether such a layer would form, or last at a process's temperature, isn't tested here. Each reactant and product is at its lowest found, in a cell of its own with the whole layer. But Rh(CH2CHCHCH2)(Cp)* was sought by landing the free molecule, so a lower form may lie behind a barrier. A path may pass through such a form, and the values still count from the given one.", "the_layer_alone_in_rev-vdW-DF2": {"copies_by_their_bonds": {"O to 3 Rh": 13, "O to 2 Rh": 1}}, "search": "The learned potential PET-MAD began 32 scans, tried tops in 112 further arrangements of the spectators, and refined the lowest. DFT tried 3 of its lowest paths, and a lower one may exist. Moves between sites, of the spectators too, are taken to be faster than the step.", "known_errors": ["Against 15 barriers of small molecules on Ru, Rh, Ir and NiAl, derived from measurements (three are those of functionals that match molecular beams, one of them RPBE), the mean absolute error was 0.41 eV (46% of the mean size) in rev-vdW-DF2, 0.50 (55%) in r²SCAN+rVV10, 0.35 (39%) in optB88-vdW and 0.16 (18%) in RPBE. On average rev-vdW-DF2 put the 7 from the gas 0.56 eV (77%) too low, the 5 splittings on the surface 0.29 eV (31%) too low and the 3 recombinations 0.28 eV (22%) too high. In rev-vdW-DF2, 29 differences between them of over 0.2 eV (0.87 on average) were 58% off, and 86% had the right sign. So rev-vdW-DF2 missed our pass mark (0.2 eV and 25%, with differences under 50% off and 85% right in sign). RPBE met it. Trends between faces are barely tested. No measured case had a halogen, a precursor or a large ligand, or was on Mo or a silicide.", "In all 26 whole reactions that were checked against tabulated enthalpies (of metal halides, carbonyls and RuO₄), all four methods put the way from the gaseous precursor to the film too far uphill, by a mean 1.6 to 1.9 eV a molecule (47% to 57% of the mean size). Their spread doesn't show this error, and how it's shared among the steps is unknown.", "That check is of clean faces. Among spectators only two values were checked, water's binding among O on Ru and CO's barrier to burning among O on Rh (with 0.44 of a layer, against the measured 0.5), and the mean absolute error was 0.18 eV (20% of the mean size) in rev-vdW-DF2, 0.33 (37%) in r²SCAN+rVV10, 0.18 (21%) in optB88-vdW and 0.27 (30%) in RPBE. These are too few for a pass.", "A lower arrangement may exist. A fragment that is no step's reactant has seldom had such a start.", "Of 161 random states and tops on covered faces, a search twice as long from another seed found one lower by over 0.1 eV for 29 (18%), by 1.12 eV at most, and only a higher one for 25. It found one for 1 of the 2 that had none.", "In 14 random cases with no spin in the narrower cells, VASP's r²SCAN+rVV10 gave the saddles' heights over their two ends within 0.008 eV of this program's on average (1.0% of their mean size), and 0.04 eV at worst."], "outcome": "The top is a saddle that was converged on DFT's forces, with a negative curvature along its mode. DFT relaxations from its two sides gave the structures before and after it. Those could stop at 0.05 eV/Å, so either may be a shelf and no true minimum. The saddle's mode hardly changes the reacting Rh–C distance, so it's mainly another motion, such as a turn, a slide or an approach to the slab.", "top_above_the_reactants_eV": {"covered": {"rev-vdW-DF2": 0.5, "r²SCAN+rVV10": 0.52, "optB88-vdW": 0.42, "RPBE": 0.38, "range": "0.14 eV, 31% of their mean size (0.10 eV without RPBE)"}}, "top_above_the_free_molecule_eV": {"covered": {"rev-vdW-DF2": -1.44, "r²SCAN+rVV10": -1.81, "optB88-vdW": -1.61, "RPBE": 1.13, "range": "2.94 eV, 196% of their mean size (0.37 eV without RPBE)", "signs": "differ, but only by RPBE's"}}, "entrance": "PET-MAD pressed the molecule through the layer onto the slab and lifted it off in several ways, and DFT relaxed only the highest point of the lowest one or two, with the height of its centre held and springs that keep its bonds from stretching far, which can raise it. A point whose layer then moved by over 0.8 Å is passed over, so the easiest way in may be lower. It lay 2.5 Å from the slab, and at -0.94 eV against the free molecule in rev-vdW-DF2. So no clear barrier over the gas was seen, but the potential may hide one further in. In rev-vdW-DF2 it takes 0.7 eV/Å to hold it there, so it's on a steep slope, and the top lies elsewhere. The layer moved by up to 0.4 Å in that relaxation, so a point further in may lie higher.", "rates": {"about": "By transition-state theory, at kT/h over the highest in free energy of the top and the two sides, with no tunnelling, diffusion or count of equivalent paths. Where two fragments meet, a constant is per site, and is to be multiplied by both coverages. The adsorbate's atoms vibrate harmonically on a rigid slab, with imaginary modes and those under 50 cm⁻¹ raised to that, which understates the entropy of what is loosely bound. They leave out the layer's own vibrations and the entropy of its arrangements. The products apart have no energy here, so no rise to them is counted.", "°C": [200, 300, 400], "forward": {"rev-vdW-DF2_zero_point_change_to_the_top_eV": -0.04, "rev-vdW-DF2_prefactor_over_the_top_at_300_°C_per_s": "7.6e+12", "log10_rate_constant_per_s": {"rev-vdW-DF2": [7.9, 8.8, 9.4], "r²SCAN+rVV10": [7.7, 8.7, 9.3], "optB88-vdW": [8.7, 9.5, 10.0], "RPBE": [9.1, 9.8, 10.3], "range": [1.4, 1.1, 1.0], "range_without_RPBE": [1.0, 0.8, 0.7]}}, "from_the_gas": {"about": "Of an ideal gas that is trapped at every collision, and then either leaves or takes this step, on 15 sites a nm². It assumes a free way to where the path begins, which may be a ready hole in the layer, so the real chance may be orders of magnitude lower.", "collisions_per_site_and_s_at_10_Pa": [5400.0, 4900.0, 4500.0], "log10_chance_per_collision_if_the_way_in_is_free": {"rev-vdW-DF2": [0.0, 0.0, 0.0], "r²SCAN+rVV10": [0.0, 0.0, 0.0], "optB88-vdW": [0.0, 0.0, 0.0], "RPBE": [-18.1, -15.9, -14.3], "range": [18.1, 15.9, 14.3], "range_without_RPBE": [0.0, 0.0, 0.0]}}}, "in_rev-vdW-DF2": {"apart": {"Rh(CH2CHCHCH2)(Cp)*": "Rh to 5 Rh; C to 1 Rh (×5)"}, "along_the_path": {"before": {"eV_against_the_top_on_the_structures_mesh": -0.26, "parting_Rh1–C20_Å": 2.15, "bonded": "Rh to 5 Rh; C to 1 Rh (×5); Rh to a spectator's O"}, "top": {"eV_against_the_top_on_the_structures_mesh": 0.0, "parting_Rh1–C20_Å": 2.24, "bonded": "Rh to 5 Rh; C to 1 Rh (×5); Rh to a spectator's O"}, "after": {"eV_against_the_top_on_the_structures_mesh": -0.16, "parting_Rh1–C20_Å": 3.27, "bonded": "Rh to 4 Rh; C to 1 Rh (×6); Rh to a spectator's O"}}, "at_the_top": {"bonds_to_the_slab_Å": {"Rh1–Rh(s)": [2.56, 2.63, 2.65, 2.95, 3.08], "C2–Rh(s)": [2.15], "C5–Rh(s)": [2.18], "C7–Rh(s)": [2.17], "C12–Rh(s)": [2.14], "C14–Rh(s)": [2.43]}, "own_bonds_Å": {"C2–C5": 1.41, "C5–C7": 1.48, "Rh1–C9": 2.11, "C7–C9": 1.49, "C12–C14": 1.46, "C14–C16": 1.44, "C16–C18": 1.39, "Rh1–C20": 2.24, "C12–C20": 1.47, "C18–C20": 1.44}, "bader_charge_e": 0.49, "bader_charges_e": {"Rh1": 0.44, "C2": -0.09, "C5": -0.07, "C7": -0.07, "C9": -0.09, "C12": -0.09, "C14": -0.12, "C16": -0.0, "C18": -0.01, "C20": -0.1}, "work_function_eV": {"the_layer_alone": 5.82, "with_it": 5.16}, "wavenumbers_cm-1": "44i 57 74 119 128 144 149 173 183 207 245 248 308 344 368 443 493 558 571 601 657 670 744 752 761 811 821 865 886 896 896 930 945 950 983 989 1023 1028 1043 1071 1081 1138 1224 1228 1277 1295 1332 1367 1380 1393 1400 1467 2917 2992 3013 3021 3029 3034 3069 3080 3107 3127 3142", "to_the_nearest_spectators_Å": ["Rh1–O(l) 2.09", "H15–O(l) 2.51", "H4–O(l) 2.64"], "structure_Å": "Rh1 0.00 0.00 0.62; C2 3.43 3.50 2.06; H3 3.95 4.31 2.58; H4 3.83 2.50 2.25; C5 2.09 3.69 1.64; H6 1.63 4.66 1.83; C7 1.14 2.64 1.23; H8 0.12 3.05 1.20; C9 1.16 1.28 1.83; H10 0.57 1.26 2.76; H11 2.15 0.83 1.97; C12 -1.46 -2.28 1.97; H13 -2.41 -1.92 2.37; C14 -1.14 -3.70 1.93; H15 -1.89 -4.45 2.22; C16 0.27 -3.82 2.17; H17 0.81 -4.76 2.24; C18 0.82 -2.56 2.32; H19 1.88 -2.34 2.50; C20 -0.21 -1.56 2.22; H21 -0.22 -0.70 2.90; Rh(s) -0.25 0.70 -1.82; Rh(s) 0.25 -1.89 -1.63; Rh(s) 2.14 -0.19 -0.93; Rh(s) -2.47 0.29 -0.22; Rh(s) -1.85 -2.35 -0.13; Rh(s) 3.45 3.98 -0.04; Rh(s) 1.60 2.40 -0.88; Rh(s) -1.25 -4.94 -0.15; O(l) -1.53 1.34 1.08; O(l) -1.99 -6.50 0.77; O(l) 4.92 0.44 1.00"}}, "notes": ["On the clean face's lowest proposed path DFT found no saddle, as it only rises towards the products, so there is no top to compare.", "In RPBE the reactant lies above the free molecule at this structure, so barriers and rates from that state mean little there."], "run_times": ["a search for a fragment's layers with the learned potential PET-MAD (160 atoms): 5,590 s on 16 vCPUs (Intel Xeon).", "anneals by molecular dynamics, and relaxations with a learned potential, and not DFT (134 atoms): 45 s on one shared H100.", "relaxations with a learned potential, and not DFT (134 atoms): 1 s on one shared H100.", "rev-vdW-DF2 relaxation of a slab in our DFT code, 5 runs (134 atoms): 206 to 1,100 s each on 16 vCPUs (AMD EPYC, Intel Xeon).", "rev-vdW-DF2 single point on a slab in our DFT code, with a search for lower electronic states, 4 runs (134 to 155 atoms): 62 to 1,194 s each on 16 vCPUs (AMD EPYC, Intel Xeon).", "a search for a fragment's poses with the learned potential PET-MAD (141 atoms): 1,648 s on 16 vCPUs (AMD EPYC).", "a search for a step's saddles with the learned potential PET-MAD, 2 runs (141 to 155 atoms): 2,817 to 5,485 s each on 16 vCPUs (AMD EPYC).", "a search for a fragment's poses among spectators with the learned potential PET-MAD (155 atoms): 2,344 s on 16 vCPUs (AMD EPYC).", "rev-vdW-DF2 search for a saddle and its ends in our DFT code, with the learned potential PET-MAD choosing the steps (155 atoms): 5,582 s on 16 vCPUs (Intel Xeon).", "r²SCAN+rVV10 single point on a slab in our DFT code, with a search for lower electronic states, 2 runs (134 to 155 atoms): 347 to 736 s each on 16 vCPUs (AMD EPYC, Intel Xeon).", "optB88-vdW single point on a slab in our DFT code, with a search for lower electronic states, 2 runs (134 to 155 atoms): 95 to 193 s each on 16 vCPUs (AMD EPYC, Intel Xeon).", "RPBE single point on a slab in our DFT code, with a search for lower electronic states, 2 runs (134 to 155 atoms): 96 to 118 s each on 16 vCPUs (AMD EPYC).", "rev-vdW-DF2 force constants of an adsorbate by finite differences in our DFT code, 4 runs (155 atoms): 1,429 to 2,789 s each on 16 vCPUs (AMD EPYC, Intel Xeon)."]}